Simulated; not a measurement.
{"formula": "CaMg4Ag", "space_group": "Pmma", "property": "orbital make-up of the electronic states", "method": {"name": "r²SCAN, with Löwdin's projections of the states", "program": "our DFT code", "known_error": "In our tests on 61 crystals, our DFT code and VASP agreed within 0.05 eV on a centre and 1 point on a share nine times in ten, but another choice of orbitals often changes a share by 10 to 60% of itself, and typically moves a centre by 0.1 eV, or by 0.3 for an early metal's d and 0.7 for a metal's p."}, "notes": ["Our DFT code projects the states on free atoms' orbitals, made orthogonal by Löwdin's method, and our own script averages over energy, so counts and shares are approximate.", "A shell's centre is the mean energy of the middle 80% of its filled states, over all its element's atoms, and its marks are the means around their 10% and 90% points. Its count includes its share of the bonds, so a formally empty shell has one too.", "Energies are from the Fermi level, and states are counted down to −12 eV. A shell may have gaps between its marks, so its centre is a mean and needn't be a level. Weight in a distant band can pull a mark far out, and the centre too.", "Densities of states are of both spins, and are converged to about 5%, except beside narrow peaks and in dips. Those at the Fermi level are averaged over about 0.1 eV, so beside a steep edge they take in its tail.", "The empty d shell of Ca is projected on for the shares, and not for the counts.", "The d shell of Ca is wide enough to take in part of the neighbours' states, so its weight at the Fermi level can be too high."], "caution": "Some of these results are doubtful; see the notes after them.", "values": {"filled_shells": {"Ag 4d": {"electrons_per_atom": 9.9, "centre_eV": -5.54, "lower_mark_eV": -5.7, "upper_mark_eV": -5.3}}, "states_at_the_fermi_level_per_eV_per_atom": 0.44, "mean_states_per_eV_per_atom_in_ranges_from_the_fermi_level": {"−1.5 to 0 eV": 0.44, "−0.3 to 0 eV": 0.46, "0 to 0.3 eV": 0.44, "0 to 1.5 eV": 0.42}, "shares_at_the_fermi_level_percent": {"Ca 3d": 26, "Ag 4d": 1, "the rest": 73}, "states_at_the_fermi_level_per_eV_per_atom_of_its_element": {"Ca 3d": 0.68, "Ag 4d": 0.022}}, "structure": {"cell": {"a": 8.807, "b": 4.337, "c": 7.694}, "sites": [["Ca", "2e", 0.25, 0, 0.3966], ["Mg", "2a", 0, 0, 0], ["Mg", "2f", 0.25, 0.5, 0.0485], ["Mg", "4j", 0.0594, 0.5, 0.6974], ["Ag", "2e", 0.25, 0, 0.7954]], "relaxed_in": "r²SCAN", "starting_structure": "a calculated one from the Alexandria database"}, "ground_state": {"method": "r²SCAN", "program": "our DFT code", "energy_above_hull_meV_per_atom": 18, "magnetic_order": "none"}, "repeats": [{"of": "the analysis of the shells", "report": ["Our own script projected VASP's r²SCAN states of our DFT code's structure on free atoms' orbitals, made orthogonal by Löwdin's method, so counts and shares are approximate.", "Filled states per atom, of the shells that this analysis covers, with their centre, and in brackets their mean energies around the 10% and the 90% mark: Ag 4d, 9.9 electrons at −5.53 eV (−5.72 to −5.32).", "Energies are from the Fermi level, and states are counted down to −12 eV. A shell may have gaps between its marks, and a little weight in a distant band can pull either one far out."]}, {"of": "the analysis of the Fermi level", "report": ["Our own script projected VASP's r²SCAN states of our DFT code's structure on free atoms' orbitals, made orthogonal by Löwdin's method, so counts and shares are approximate.", "States at the Fermi level, per eV and per atom of each element: Ca 3d 0.624 and Ag 4d 0.020. So the states there are 26% Ca 3d, 1% Ag 4d and 73% in other orbitals. The d shell of Ca is wide enough to take in part of its neighbours' states, so its share can be too high.", "All the states, of both spins, per eV and atom: 0.400 at the Fermi level. Below it they average 0.461 over 0.3 eV and 0.440 over 1.5 eV, and above it 0.444 and 0.414.", "Within 1.5 eV of the Fermi level, and averaged over about 0.1 eV, that density is highest (0.57) at the upper end of that range. It is lowest (0.31) at +1.05 eV."]}], "notes_on_the_results": {"notes": ["Within 1.5 eV of the Fermi level the density of states, per eV and atom and averaged over about 0.1 eV, is highest (0.57) at the upper end of that range. Within 1.5 eV of the Fermi level it is lowest (0.31) at +1.05 eV.", "The rest of the states lies in shells that aren't named, such as most elements' outer s, or in no orbital, as between the atoms. At the Fermi level it is so large that the named shells are a poor description. Most metals' empty p shells aren't projected on, so their neighbours' counts and shares take in part of that weight."]}, "run_times": {"this_property": ["Our DFT code, r²SCAN single point with density of states, 2 runs (12 atoms, 160 k-points, 1,080-point k-mesh for the density of states): 28 to 30 s each on 16 vCPUs (AMD EPYC).", "Of these, the runs added for the analysis of the shells (methods run: r²SCAN) used 8.0 vCPU-minutes.", "Of these, the runs added for the analysis of the Fermi level (methods run: r²SCAN) used 7.5 vCPU-minutes.", "A calculation may also rest on runs that weren't added for it."]}}